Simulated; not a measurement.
{"property": "adsorption energy", "adsorbate": "APTES", "adsorbate_name": "(3-aminopropyl)triethoxysilane", "adsorbate_formula": "C9H23NO3Si", "surface": "W(110), with half a layer of O in threefold hollows (2×1)", "series": ["Adsorption of APTES on metals with adsorbed O, changing the metal, with its usual cover of O"], "definition": "The energy of the slab with one adsorbate, less those of the relaxed clean slab and the free adsorbate, so that a negative one means binding. It has no zero-point, thermal or spin–orbit term.", "method": "Plane-wave PAW DFT, with a dipole correction and Gaussian smearing of 0.2 eV, extrapolated to none. r²SCAN+rVV10 relaxed the slabs at a cutoff of 570 eV with a shifted 2×2 mesh, and their energies are single points with a shifted 3×3 mesh. rev-vdW-DF2 and vdW-DF2 each relaxed the lowest structure and its references again, with no search of its own (so a looser form may be lower in it) and with the slab scaled to its own lattice, at 510 eV (570 for vdW-DF2). The free adsorbate is in a box, at Γ with 0.01 eV of smearing, relaxed from a conformer that the learned potential OrbMol chose. The DFT code's cutoffs are the middle of a smooth edge, and its single points have its search for lower electronic states. The slab's runs have no spin.", "slab": "The slab was cut from the bulk crystal, with 4 atomic layers. The lowest 2 are held at the bulk's places. Its pattern was then repeated in a wider cell. Its cell has 96 W and 12 O, and one adsorbate on one side, which is 0.59 per nm².", "search": "The learned potential PET-MAD with D3 and another learned potential proposed poses from 240 starts and 48 further moves. DFT took a few steps in 10 trials, and went on to relax 5. The search was for the whole molecule, and didn't look for its reactions, whose products may lie much lower. Starts were put in contact, so a barrier may lie between the gas and a structure here.", "known_errors": "This sort of face wasn't checked against measurements. On others r²SCAN+rVV10 mostly bound small adsorbates too strongly, with mean errors of 23% for atoms, radicals and CO on bare metals, 31% for other molecules there and 41% on bare conducting compounds. Against the RPA on its own structures, on Cu, Ru, Mo and TiN, r²SCAN+rVV10 bound molecules more strongly by 0.42 eV on average (44%, in 38 cases), and atoms and radicals by 0.45 eV (12%, in 17). rev-vdW-DF2 did so by 21% and 13%. In 70 random cases, two searches that were at least as thorough as this one differed by over 0.05 eV in five (by up to 1.2 eV, or about 50%), and in a sixth only one of them found a minimum with the molecule whole. So a lower structure is missed in a few per cent or more. In 25 cases, 1.3 to 2 times the area moved the energy by 0.02 eV on average (1%), and 0.19 at most. On ten metallic faces two more held layers moved CO's and O's energies by 0.06 eV on average (2%), and by 0.13 at most.", "adsorption_energy_eV": {"r²SCAN+rVV10": -2.24, "rev-vdW-DF2": -1.99, "vdW-DF2": -1.7}, "agreement": "The 3 functionals agree on the sign. They span 0.54 eV, or 24% of r²SCAN+rVV10's value.", "log10_of_the_desorption_rate_per_s": {"about": "Only an estimate, which takes the binding energy for the barrier. Its prefactor of 1e16 per second is assumed, and could be off by two or three powers of ten. Each 0.1 eV of error in the energy is about another, and r²SCAN+rVV10 mostly binds too strongly, so the true rate is probably higher, and may lie outside the range. A reaction may come first.", "150 °C": {"r²SCAN+rVV10": -11, "range_over_the_functionals": [-11, -4]}, "300 °C": {"r²SCAN+rVV10": -4, "range_over_the_functionals": [-4, 1]}}, "in_r²SCAN+rVV10": {"geometry": {"about": "A bond here is a distance within 0.4 Å of the sum of two covalent radii, or 0.3 Å with H.", "binding": "Its N is bonded to 1 W of the surface.", "bonds_to_the_surface": {"adsorbate N (which had bonds to 1 C and 2 H) to surface W (which had 1 O among its neighbours)": {"ang": [2.27], "bond_index_ICOBI": [0.41]}}, "height_of_its_lowest_N_over_the_outermost_O_ang": 1.18, "its_most_changed_bonds_free_and_adsorbed_ang": {"C–N": [[1.466, 1.493]], "N–H": [[1.014, 1.03], [1.013, 1.019]], "C–C": [[1.534, 1.546], [1.513, 1.509], [1.513, 1.511], [1.523, 1.522]]}, "angles_free_and_adsorbed_deg": {"at its bonded N": [[106.4, 109.8, 110.3], [103.8, 108.0, 109.0]]}, "largest_move_in_the_slab_but_for_H_ang": {"W": 0.18}, "shortest_distance_to_its_periodic_images_ang": 6.25}, "parts_of_the_energy_eV": {"straining_the_slab": 0.3, "straining_the_adsorbate": 0.2, "between_its_periodic_images_without_the_slab": 0.0, "joining_the_two_in_those_shapes": -2.74}, "rVV10's_term_within_the_whole_eV": -0.87, "bader_charges_e": {"net_on_the_adsorbate's_atoms": 0.14, "at_its_closest_bonds_before_and_after": {"adsorbate N (which had bonds to 1 C and 2 H)": [-1.04, -1.13], "surface W (which had 1 O among its neighbours)": [0.39, 0.61]}}, "dipole_of_the_free_adsorbate_debye": 0.58, "work_function_clean_and_covered_eV": [5.13, 4.3], "d_band_centre_of_the_clean_site_from_the_fermi_level_eV": {"W": -0.18}, "other_relaxed_structures": [{"binding": "Its N is bonded to 1 W of the surface.", "closest_bonds": ["adsorbate N (which had bonds to 1 C and 2 H) to surface W (which had 1 O among its neighbours), 2.28 Å"], "energy_from_the_same_zero_eV": -2.19}, {"binding": "1 of its O is bonded to 1 W of the surface.", "closest_bonds": ["adsorbate O (which had bonds to 1 C and 1 Si) to surface W (which had 1 O among its neighbours), 2.64 Å"], "energy_from_the_same_zero_eV": -1.66}], "structure": {"about": "In Å, from the slab's nearest atom, with z along the outward normal.", "cell_ang": [[13.78, 0.0, 0.0], [-3.989, 12.308, 0.0], [0.0, 0.0, 32.0]], "adsorbate": ["N -0.30 -0.38 2.21", "C -1.11 0.60 3.00", "C -0.70 0.71 4.46", "C 0.68 1.38 4.65", "Si 2.12 0.25 5.00", "O 2.11 -0.37 6.50", "C 2.87 0.11 7.61", "C 2.40 1.46 8.08", "O 1.92 -1.00 3.96", "C 2.79 -2.15 3.93", "C 1.97 -3.38 3.65", "O 3.56 1.00 4.83", "C 3.95 1.71 3.66", "C 3.93 3.20 3.91", "H 0.66 -0.42 2.60", "H -0.67 -1.32 2.40", "H -0.99 1.58 2.54", "H -2.15 0.30 2.90", "H -1.47 1.31 4.95", "H -0.74 -0.28 4.94", "H 0.64 2.08 5.49", "H 0.91 1.99 3.77", "H 2.76 -0.64 8.40", "H 3.93 0.15 7.33", "H 1.33 1.43 8.33", "H 2.56 2.22 7.32", "H 2.94 1.77 8.98", "H 3.30 -2.23 4.89", "H 3.53 -1.99 3.15", "H 1.42 -3.27 2.70", "H 1.24 -3.56 4.44", "H 2.61 -4.26 3.56", "H 4.96 1.37 3.39", "H 3.29 1.45 2.82", "H 2.92 3.55 4.12", "H 4.31 3.74 3.04", "H 4.57 3.45 4.76"], "nearest_atoms_of_the_slab": ["W 0.00 0.00 0.00", "O -0.76 3.42 1.02", "O 1.12 1.47 1.07", "O -2.19 -2.73 1.04", "O 4.66 -2.74 1.03", "O 2.85 -0.70 1.03", "O 4.31 5.47 1.03", "O 6.12 3.41 1.03", "O -4.03 -0.69 1.03", "W -1.79 2.12 -0.19", "O -0.40 -4.80 1.03", "W 2.69 1.03 -0.13", "W -2.40 -1.04 -0.14", "W -0.57 -3.09 -0.14", "W 1.82 -2.00 -0.18", "W 1.26 -5.13 -0.12", "W 3.28 4.18 -0.18", "W 4.51 -1.02 -0.12", "W 5.08 2.12 -0.17", "W 0.89 3.08 -0.14", "W 3.64 -4.04 -0.17", "W -4.19 1.03 -0.12", "O 7.93 1.36 1.03", "O 1.40 -6.85 1.03", "W 5.96 5.13 -0.12"]}}, "as_the_other_functionals_relaxed_it": {"rev-vdW-DF2": {"lattice_longer_by_percent": 0.3, "bond_from_its_N_to_W_ang": 2.28}, "vdW-DF2": {"lattice_longer_by_percent": 2.7, "bond_from_its_N_to_W_ang": 2.36}}, "orbital_levels_from_the_vacuum_eV": {"about": "An empty level within 1.2 eV of the vacuum is left out.", "r²SCAN+rVV10": {"free_adsorbate": {"highest_filled": -5.63}}}, "runs_below": "They are those on the slab with its adsorbate, and any that ran out of memory. The references' had like inputs, and are left out with their warnings. The first steps were stopped after six on purpose, which the DFT code can call a failure.", "run_times": ["relaxations with a learned potential, and not DFT (145 atoms): 48 s on one shared H100.", "search for poses with the learned potential PET-MAD-S 1.6.0 and D3 (145 atoms): 2,239 s on 16 vCPUs (AMD EPYC).", "run in the DFT code that needed more memory, 9 runs: 187 to 462 s each on 8 vCPUs (AMD EPYC, Intel Xeon).", "r²SCAN+rVV10 first steps from several poses in the DFT code, 3 runs (145 atoms): 866 to 2,002 s each on 16 vCPUs (AMD EPYC).", "r²SCAN+rVV10 relaxation, 5 runs (145 atoms): 602 to 1,239 s each on 16 vCPUs (AMD EPYC, Intel Xeon).", "r²SCAN+rVV10 single point, 5 runs (145 atoms): 327 to 921 s each on 32 vCPUs (AMD EPYC, Intel Xeon).", "rev-vdW-DF2 relaxation (145 atoms): 664 s on 16 vCPUs (AMD EPYC).", "rev-vdW-DF2 single point (145 atoms): 109 s on 32 vCPUs (Intel Xeon).", "vdW-DF2 relaxation (145 atoms): 2,974 s on 16 vCPUs (Intel Xeon).", "vdW-DF2 single point (145 atoms): 125 s on 32 vCPUs (Intel Xeon)."]}